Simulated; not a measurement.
{"formula": "Mg14AgGa", "space_group": "Amm2", "property": "plasma frequency and Fermi velocity", "method": {"name": "r²SCAN", "program": "The DFT code and BoltzTraP2 26.3.1", "known_error": "In our tests on 28 metals, its plasma frequencies missed the measured ones by 13% in the median and were mostly too high, most of all in the magnets Fe and FeSn, at 1.7 and 2.6 times the measured."}, "notes": ["BoltzTraP2 interpolated the bands from 14113 irreducible k-points. The sums over the Fermi surface are at 300 K, without spin–orbit coupling. The plasma frequency is Drude's, unscreened. All electrons are taken to have one mean free path λ, which isn't calculated. Correlations that make electrons heavier are left out."], "values": {"plasma_frequency_eV": 5.43, "rms_fermi_velocity_1e5_m_per_s": 8.2, "resistivity_times_mean_free_path_1e-16_ohm_m2": 14.5, "lowest_plasma_frequency_eV": 5.24, "highest_plasma_frequency_eV": 5.53, "resistivity_times_mean_free_path_along_best_axis_1e-16_ohm_m2": 14.0, "resistivity_times_mean_free_path_along_worst_axis_1e-16_ohm_m2": 15.7}, "structure": {"cell": {"a": 10.076, "b": 6.366, "c": 10.71}, "sites": [["Mg", "2a", 0, 0, 0.0001], ["Mg", "2a", 0, 0, 0.5], ["Mg", "4c", 0.2508, 0, 0.1748], ["Mg", "4c", 0.2516, 0, 0.6749], ["Mg", "4d", 0, 0.25, 0.7531], ["Mg", "4e", 0.5, 0.25, 0.103], ["Mg", "8f", 0.2658, 0.2495, 0.921], ["Ag", "2b", 0.5, 0, 0.8423], ["Ga", "2b", 0.5, 0, 0.3422]], "relaxed_in": "r²SCAN", "starting_structure": "a calculated one from the Alexandria database"}, "ground_state": {"method": "r²SCAN", "program": "dft", "energy_above_hull_meV_per_atom": 50, "magnetic_order": "none"}, "notes_on_the_results": {"notes": ["The plasma frequency is 5.53 eV along b, 5.53 along c and 5.24 along a, with a root mean square of 5.43. On their own k-mesh, these sums have 0.36 states per eV and atom at the Fermi level.", "The resistivity times λ is 14.0 × 10⁻¹⁶ Ω m² along c, 14.0 along b and 15.7 along a, with a harmonic mean of 14.5."]}, "run_times": {"this_property": ["r²SCAN single point with band energies, 26 runs (16 atoms, 144 k-points): from 11 s (bands at 52 k-points) to 4.0 min (bands at 1,411 k-points) on 16 vCPUs (Intel Xeon), summing to 52 min.", "BoltzTraP2, band interpolation and Boltzmann transport, 5 runs (16 atoms, 11 bands): from 6 s (52 irreducible k-points) to 25 s (1,799 irreducible k-points) on 4 vCPUs (Intel Xeon), summing to 64 s.", "BoltzTraP2, band interpolation and Boltzmann transport, 2 runs (16 atoms, 11 bands): 81 s (5,211 irreducible k-points) and 12 min (14,113 irreducible k-points) on 32 vCPUs (AMD EPYC).", "Together these used 21 vCPU-hours."]}}